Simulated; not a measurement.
{"formula": "RbLiSO4", "space_group": "P2_1/c", "property": "band gap", "method": {"name": "HSE06, without phonons or spin–orbit coupling, but for the values that name the coupling", "program": "dft"}, "notes": ["Coordinates of k are in the reciprocal axes of the conventional cell."], "structure": {"cell": {"a": 5.278, "b": 8.757, "c": 10.483, "beta": 119.88}, "sites": [["Rb", "4e", 0.0035, 0.0054, 0.2705], ["Li", "4e", 0.3343, 0.6804, 0.591], ["S", "4e", 0.3293, 0.2051, 0.076], ["O", "4e", 0.0444, 0.2353, 0.5503], ["O", "4e", 0.335, 0.0375, 0.0908], ["O", "4e", 0.3673, 0.2476, 0.9495], ["O", "4e", 0.4295, 0.7279, 0.788]], "relaxed_in": "r²SCAN", "starting_structure": "a measured one from the Crystallography Open Database"}, "values": {"band_gap_eV": 7.21, "gap_type": "indirect", "valence_top_at": "zone-boundary point k = (0.5, 0, 0)", "conduction_bottom_at": "Γ", "least_direct_gap_eV": 7.27, "least_direct_gap_at": "Γ", "band_gap_with_spin_orbit_eV": 7.21}, "ground_state": {"method": "r²SCAN", "program": "dft", "energy_above_hull_meV_per_atom": 0, "band_gap_eV": 6.11, "magnetic_order": "none"}, "notes_on_the_results": {"notes": ["Spin–orbit coupling doesn't change the gap in r²SCAN on this structure, and so is taken not to change HSE06's."], "on_the_method": {"known_error": "In our tests on 19 crystals other than halides to which it gave over 6 eV, HSE06 missed the measured gap, mostly an edge of absorption, by 0.65 eV on average, and was usually too narrow."}}, "run_times": {"this_property": ["HSE06 single point with band energies (28 atoms, 18 k-points, bands at 6 k-points): 32 s on 16 vCPUs (AMD EPYC).", "r²SCAN+SOC single point with band energies (28 atoms, 24 k-points, with a search for the band edges over many further k-points): 22 s on 16 vCPUs (AMD EPYC).", "Together these used 14 vCPU-minutes.", "Of these, the runs added for a study of the band edges with spin–orbit coupling (methods run: r²SCAN+SOC) used 5.9 vCPU-minutes.", "A calculation may also rest on runs that weren't added for it."]}}